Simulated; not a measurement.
{"formula": "AgGaSe2", "space_group": "I-42d", "property": "relaxed structure and ground state", "method": {"name": "BLYP", "program": "dft", "in_general": "The crystal is relaxed with density functional theory in a plane-wave PAW code, using BLYP, a GGA functional, with spin. DFT starts from a learned potential's guess (PET-MAD or PET-OMat) where that lies near the starting structure, and from the starting structure too where the guess goes far. A few collinear magnetic orders are tried wherever a moment survives, and the relaxation keeps the starting symmetry unless such an order lowers it. All this is at 0 K, for perfectly ordered crystals, without zero-point energy, spin–orbit coupling, a Hubbard U or long-range dispersion forces."}, "values": {"volume_Å3_per_atom": 27.5, "density_g_per_cm3": 5.06, "formation_energy_eV_per_atom": -0.491, "band_gap_eV": 0.0, "magnetic_order": "none"}, "structure": {"cell": {"a": 6.18, "c": 11.522}, "sites": [["Ag", "4a", 0, 0, 0], ["Ga", "4b", 0, 0, 0.5], ["Se", "8d", 0.281, 0.25, 0.125]], "relaxed_in": "BLYP", "starting_structure": "a measured one from the Crystallography Open Database", "before_relaxation": {"space_group": "I-42d", "cell": {"a": 5.973, "c": 10.88}, "sites": [["Ag", "4a", 0, 0, 0], ["Ga", "4b", 0, 0, 0.5], ["Se", "8d", 0.27, 0.25, 0.125]]}}, "measured": ["Measured at an unlisted temperature: a = 5.973 Å and c = 10.880 Å (Hahn et al., Zeitschrift für anorganische und allgemeine Chemie, 1953; COD 1509351). The relaxed volume is 13.4% larger. In the measured cell, the relaxed fractional coordinates put every atom within 0.07 Å of its measured place."], "notes_on_the_results": {"notes": ["Relaxed AgGaSe₂: space group I-42d, 8 atoms in the primitive cell, 27.50 Å³ per atom, 5.06 g/cm³", "Neighbours: Ag has 4 Se at 2.73 Å [AgSe₄ tetrahedron, angles 106 to 116°]. Ga has 4 Se at 2.51 Å [GaSe₄ tetrahedron]. Se has 2 Ga at 2.51 Å and 2 Ag at 2.73 Å.", "Formation energy: −0.491 eV per atom, from fcc Ag (space group Fm-3m), α-Ga (space group Cmce) and trigonal Se (space group P3_121).", "Magnetism: no moments. No lower state came from starting with parallel spins.", "Band gap (BLYP): none, or under 0.05 eV, as the valence and conduction bands touch or nearly do. They are at most 0.01 eV apart, and the search goes no further. The density of states at the Fermi level, averaged over about 0.1 eV, is under 0.02 per eV per atom."]}, "run_times": {"this_calculation": ["BLYP single point, 5 runs (8 atoms): from 9 s (147 k-points, light settings) to 34 s (147 k-points, spin-polarised, light settings) on 4 vCPUs (Intel Xeon), summing to 91 s.", "BLYP relaxation, 2 runs (8 atoms): 17 s (200 k-points, 2 steps) and 79 s (5×5×5 k-mesh, 6 steps) on 4 vCPUs (Intel Xeon).", "BLYP single point with band energies, 2 runs (8 atoms, 200 k-points): 10 s (bands at 3 k-points) and 37 s (bands at 112 k-points) on 4 vCPUs (Intel Xeon).", "BLYP single point with band energies (8 atoms, 200 k-points, bands at 301 k-points): 18 s on 16 vCPUs (Intel Xeon).", "Together these used 20 vCPU-minutes."]}}